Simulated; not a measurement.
{"formula": "BaAu2SnTe4", "space_group": "I222", "property": "electronic permittivity and Born charges", "method": {"name": "HSE06 perturbation theory, with the ions held, on the structure from r²SCAN+rVV10", "program": "dft", "known_error": "In our tests of HSE06 on 19 crystals without moments, the electronic permittivity was typically 2% from the measured one, and at worst 35% too low."}, "notes": ["The indices and the reflectance, at normal incidence, hold well below the gap and above the vibrations, and the polarisability is by Clausius and Mossotti's relation. A single permittivity is a mean over directions, and the single index and the reflectance follow from the mean electronic permittivity. The principal indices are listed lowest first, and the birefringence is their spread.", "Tensors have x along a and y in the plane of a and b, and a Born tensor is that of the atom at its site's listed position, with a row for each direction of the field.", "The structure's stability wasn't tested in HSE06.", "The remaining notes are on the crystal's structure and ground state.", "The ground state's two gaps alone don't show whether spin–orbit coupling has inverted the bands.", "Without spin–orbit coupling, a narrow gap in r²SCAN+rVV10 of a compound of Sb, Te, Hg or Tl can be too wide as well as too narrow."], "caution": "Some of these results are doubtful; see the notes after them.", "values": {"electronic_permittivity": 8.86, "refractive_index": 2.98, "principal_refractive_indices": [2.711, 2.921, 3.27], "birefringence": 0.559, "reflectance_below_the_gap": 0.247, "electronic_polarisability_Å3_per_formula_unit": 47.3, "electronic_permittivity_tensor": [[10.7, 0, 0], [0, 8.53, 0], [0, 0, 7.35]], "born_charges_e": [{"site": "Ba", "mean": 2.86, "tensor": [[2.27, 0, 0], [0, 3.12, 0], [0, 0, 3.19]]}, {"site": "Au", "mean": 0.55, "tensor": [[0.85, 0.26, 0], [0.28, 0.7, 0], [0, 0, 0.1]]}, {"site": "Sn", "mean": 2.7, "tensor": [[3.47, 0, 0], [0, 1.97, 0], [0, 0, 2.65]]}, {"site": "Te", "mean": -1.66, "tensor": [[-1.86, -0.59, 0.1], [-0.14, -1.62, -0.11], [-0.34, -0.08, -1.51]]}]}, "structure": {"cell": {"a": 7.363, "b": 8.464, "c": 8.786}, "sites": [["Ba", "2a", 0, 0, 0], ["Au", "4j", 0, 0.5, 0.167], ["Sn", "2c", 0, 0, 0.5], ["Te", "8k", 0.2199, 0.1892, 0.3184]], "relaxed_in": "r²SCAN+rVV10", "starting_structure": "a calculated one from the Alexandria database"}, "ground_state": {"method": "r²SCAN+rVV10", "program": "dft", "energy_above_hull_meV_per_atom": 37, "magnetic_order": "none"}, "notes_on_the_results": {"notes": ["The DFT code puts the error of ε∞ from its k-points at 0.13, or 1.5% of its mean, which is within the 5% that we allow.", "Where the gap without exact exchange is narrow or closed, as it is here, HSE06's electronic permittivity can be far off.", "Spin–orbit coupling may invert the bands, and these values, which leave it out, could then be far off."]}, "run_times": {"this_property": ["HSE06 single point (8 atoms, 3×3×3 k-mesh): 16 s on 16 vCPUs (AMD EPYC).", "HSE06 DFPT permittivity and Born charges with their ground state (8 atoms, 3×3×3 k-mesh, 8×8×8 k-mesh for the field's response in a reduced basis, 2×2×2 k-mesh for the exact exchange in that response): 23 min on 32 vCPUs (AMD EPYC).", "Together these used 12 vCPU-hours."]}}